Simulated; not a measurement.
{"formula": "Mn(N2H4)(SO4)", "space_group": "Pccn", "property": "phonon spectrum", "method": {"name": "harmonic phonons by finite displacements in r²SCAN", "program": "The DFT code for the forces and phonopy 4.13 for the interpolation, with our own scripts for the force constants and sums", "known_error": "In our tests of r²SCAN on magnetic insulators, mostly with a U, the highest optical frequency at Γ, without any longitudinal shift, was typically 1% from the measured one and at worst 35% (17 crystals), and the entropy, which lacks the spins' part, up to 22% too low (4)."}, "notes": ["The force constants are from frozen waves at 8 distinct wavevectors, on a superlattice that is at least 12 Å across.", "The LO–TO splitting is from Born charges and ε∞ found by perturbation theory with PBEsol+U, on the crystal as relaxed in PBEsol+U, with a U of 3.9 eV on Mn, so the longitudinal modes and the highest frequency are less sure than the rest.", "The optical frequencies at Γ are without the shift of the longitudinal modes.", "The sums over the modes are given whether or not the crystal survives to each temperature, and leave out anharmonicity, thermal expansion and the spins' part.", "An instability between the calculated wavevectors could be missed, as could a weak one to a uniform strain.", "The Debye temperature is that of a Debye spectrum with the same mean frequency, and can lie far from the usual one, which rests on the sound waves.", "The dispersion's lines are in the reciprocal axes of the conventional cell, and run from Γ up to the wave that doubles the primitive cell. A point with * is interpolated, which is least sure for the lowest branches, and can make a real mode imaginary. At ζ = 0 the longitudinal modes have their shift for that direction. Only the lowest and the highest modes are listed, and … stands for the rest.", "Wavevectors q are in the reciprocal axes of the conventional cell.", "The remaining notes are on the crystal's structure and ground state.", "r²SCAN can choose the wrong magnetic order, or give one to a crystal that really has none."], "caution": "The crystal's structure or ground state is in some doubt; see the notes after the results.", "structure": {"cell": {"a": 6.387, "b": 7.873, "c": 9.046}, "sites": [["Mn", "4a", 0, 0, 0], ["N", "8e", 0.2328, 0.6582, 0.0784], ["H", "8e", 0.1062, 0.6394, 0.0118], ["H", "8e", 0.1865, 0.6254, 0.1823], ["S", "4c", 0.25, 0.25, 0.2405], ["O", "8e", 0.0636, 0.2183, 0.1462], ["O", "8e", 0.2127, 0.0984, 0.8334]], "relaxed_in": "r²SCAN", "starting_structure": "a measured one from the Crystallography Open Database"}, "values": {"has_imaginary_modes": false, "highest_frequency_cm-1": 3504, "optical_frequencies_at_gamma_cm-1": [76, 84, 84, 86, 92, 94, 97, 98, 107, 110, 111, 111, 118, 123, 126, 127, 131, 142, 143, 144, 152, 155, 156, 158, 161, 163, 167, 175, 176, 182, 189, 193, 197, 198, 205, 206, 206, 210, 213, 213, 219, 224, 232, 243, 245, 311, 311, 358, 358, 381, 383, 399, 423, 425, 436, 440, 449, 449, 456, 460, 462, 472, 496, 512, 524, 531, 533, 538, 543, 580, 584, 596, 600, 606, 611, 613, 614, 625, 626, 626, 631, 979, 979, 981, 982, 985, 986, 989, 989, 1066, 1070, 1072, 1072, 1074, 1091, 1095, 1096, 1115, 1125, 1133, 1169, 1171, 1176, 1181, 1185, 1186, 1190, 1195, 1201, 1326, 1330, 1334, 1336, 1454, 1457, 1467, 1469, 1628, 1629, 1634, 1640, 1671, 1680, 1686, 1689, 3414, 3414, 3417, 3417, 3417, 3418, 3418, 3418, 3474, 3475, 3477, 3477, 3490, 3491, 3495, 3496], "highest_longitudinal_frequency_at_gamma_cm-1": 3504, "frequencies_at_zone_boundary_cm-1": {"q = (0, 0, 1/2)": [47, 47, 58, 58, 83, 83, 88, 88, 92, 92, 100, 100, 107, 107, 124, 124, 130, 130, 131, 131, 135, 135, 146, 146, 151, 151, 162, 162, 162, 162, 176, 176, 181, 181, 199, 199, 206, 206, 208, 208, 218, 218, 222, 222, 223, 223, 260, 260, 311, 311, 358, 358, 381, 381, 414, 414, 433, 433, 442, 442, 453, 453, 460, 460, 496, 496, 522, 522, 534, 534, 538, 538, 589, 589, 598, 598, 608, 608, 613, 613, 625, 625, 629, 629, 979, 979, 982, 982, 986, 986, 989, 989, 1070, 1070, 1073, 1073, 1079, 1079, 1106, 1106, 1131, 1131, 1170, 1170, 1174, 1174, 1184, 1184, 1189, 1189, 1196, 1196, 1331, 1331, 1332, 1332, 1456, 1456, 1468, 1468, 1630, 1630, 1635, 1635, 1679, 1679, 1684, 1684, 3415, 3415, 3416, 3416, 3418, 3418, 3418, 3418, 3475, 3475, 3476, 3476, 3492, 3492, 3500, 3500], "q = (1/2, 1/2, 1/2)": [55, 55, 68, 68, 71, 71, 81, 81, 93, 93, 112, 112, 113, 113, 122, 122, 128, 128, 132, 132, 139, 139, 148, 148, 156, 156, 156, 156, 170, 170, 176, 176, 183, 183, 197, 197, 197, 197, 206, 206, 212, 212, 220, 220, 220, 220, 238, 238, 312, 312, 357, 357, 382, 382, 408, 408, 436, 436, 436, 436, 459, 459, 462, 462, 482, 482, 487, 487, 554, 554, 567, 567, 589, 589, 593, 593, 606, 606, 609, 609, 626, 626, 631, 631, 980, 980, 981, 981, 986, 986, 987, 987, 1064, 1064, 1072, 1072, 1090, 1090, 1106, 1106, 1124, 1124, 1164, 1164, 1184, 1184, 1186, 1186, 1188, 1188, 1197, 1197, 1325, 1325, 1333, 1333, 1455, 1455, 1471, 1471, 1632, 1632, 1639, 1639, 1677, 1677, 1684, 1684, 3413, 3413, 3417, 3417, 3418, 3418, 3419, 3419, 3476, 3476, 3480, 3480, 3491, 3491, 3491, 3491], "q = (0, 1/2, 0)": [58, 58, 60, 60, 79, 79, 84, 84, 109, 109, 109, 109, 113, 113, 121, 121, 127, 127, 130, 130, 138, 138, 144, 144, 147, 147, 161, 161, 165, 165, 168, 168, 189, 189, 194, 194, 204, 204, 206, 206, 212, 212, 214, 214, 234, 234, 250, 250, 332, 332, 334, 334, 396, 396, 406, 406, 430, 430, 446, 446, 455, 455, 456, 456, 481, 481, 501, 501, 536, 536, 554, 554, 582, 582, 597, 597, 612, 612, 616, 616, 627, 627, 629, 629, 980, 980, 981, 981, 986, 986, 987, 987, 1068, 1068, 1075, 1075, 1088, 1088, 1098, 1098, 1142, 1142, 1147, 1147, 1186, 1186, 1186, 1186, 1189, 1189, 1202, 1202, 1328, 1328, 1334, 1334, 1461, 1461, 1465, 1465, 1629, 1629, 1638, 1638, 1675, 1675, 1688, 1688, 3414, 3414, 3417, 3417, 3417, 3417, 3418, 3418, 3475, 3475, 3478, 3478, 3490, 3490, 3494, 3494], "q = (1/2, 1/2, 0)": [59, 59, 68, 68, 80, 80, 84, 84, 93, 93, 104, 104, 114, 114, 120, 120, 127, 127, 130, 130, 133, 133, 146, 146, 151, 151, 157, 157, 168, 168, 176, 176, 182, 182, 201, 201, 204, 204, 212, 212, 213, 213, 220, 220, 221, 221, 234, 234, 313, 313, 357, 357, 382, 382, 408, 408, 428, 428, 445, 445, 458, 458, 464, 464, 475, 475, 493, 493, 551, 551, 570, 570, 582, 582, 597, 597, 605, 605, 609, 609, 627, 627, 630, 630, 980, 980, 981, 981, 986, 986, 987, 987, 1062, 1062, 1073, 1073, 1075, 1075, 1118, 1118, 1119, 1119, 1170, 1170, 1180, 1180, 1185, 1185, 1189, 1189, 1200, 1200, 1324, 1324, 1334, 1334, 1455, 1455, 1471, 1471, 1629, 1629, 1641, 1641, 1674, 1674, 1688, 1688, 3413, 3413, 3416, 3416, 3418, 3418, 3421, 3421, 3475, 3475, 3480, 3480, 3490, 3490, 3492, 3492], "q = (1/2, 0, 1/2)": [66, 66, 66, 66, 78, 78, 78, 78, 107, 107, 107, 107, 120, 120, 120, 120, 133, 133, 133, 133, 144, 144, 144, 144, 156, 156, 156, 156, 168, 168, 168, 168, 186, 186, 186, 186, 201, 201, 201, 201, 218, 218, 218, 218, 228, 228, 228, 228, 334, 334, 334, 334, 401, 401, 401, 401, 436, 436, 436, 436, 458, 458, 458, 458, 496, 496, 496, 496, 550, 550, 550, 550, 591, 591, 591, 591, 611, 611, 611, 611, 627, 627, 627, 627, 980, 980, 980, 980, 987, 987, 987, 987, 1075, 1075, 1075, 1075, 1100, 1100, 1100, 1100, 1134, 1134, 1134, 1134, 1181, 1181, 1181, 1181, 1197, 1197, 1197, 1197, 1329, 1329, 1329, 1329, 1462, 1462, 1462, 1462, 1636, 1636, 1636, 1636, 1680, 1680, 1680, 1680, 3414, 3414, 3414, 3414, 3419, 3419, 3419, 3419, 3477, 3477, 3477, 3477, 3492, 3492, 3492, 3492], "q = (1/2, 0, 0)": [67, 67, 72, 72, 87, 87, 88, 88, 104, 104, 106, 106, 118, 118, 119, 119, 123, 123, 129, 129, 136, 136, 137, 137, 156, 156, 158, 158, 160, 160, 170, 170, 186, 186, 193, 193, 200, 200, 208, 208, 213, 213, 218, 218, 226, 226, 238, 238, 333, 333, 336, 336, 398, 398, 407, 407, 429, 429, 445, 445, 456, 456, 460, 460, 481, 481, 507, 507, 548, 548, 553, 553, 582, 582, 597, 597, 609, 609, 612, 612, 626, 626, 628, 628, 980, 980, 981, 981, 986, 986, 987, 987, 1068, 1068, 1071, 1071, 1100, 1100, 1106, 1106, 1134, 1134, 1141, 1141, 1176, 1176, 1184, 1184, 1192, 1192, 1201, 1201, 1326, 1326, 1332, 1332, 1461, 1461, 1463, 1463, 1630, 1630, 1640, 1640, 1674, 1674, 1687, 1687, 3414, 3414, 3414, 3414, 3418, 3418, 3422, 3422, 3475, 3475, 3478, 3478, 3490, 3490, 3493, 3493], "q = (0, 1/2, 1/2)": [70, 70, 70, 70, 80, 80, 80, 80, 101, 101, 101, 101, 117, 117, 117, 117, 128, 128, 128, 128, 139, 139, 139, 139, 157, 157, 157, 157, 174, 174, 174, 174, 193, 193, 193, 193, 210, 210, 210, 210, 212, 212, 212, 212, 231, 231, 231, 231, 333, 333, 333, 333, 400, 400, 400, 400, 438, 438, 438, 438, 454, 454, 454, 454, 492, 492, 492, 492, 546, 546, 546, 546, 591, 591, 591, 591, 614, 614, 614, 614, 628, 628, 628, 628, 981, 981, 981, 981, 987, 987, 987, 987, 1075, 1075, 1075, 1075, 1092, 1092, 1092, 1092, 1144, 1144, 1144, 1144, 1184, 1184, 1184, 1184, 1194, 1194, 1194, 1194, 1331, 1331, 1331, 1331, 1464, 1464, 1464, 1464, 1633, 1633, 1633, 1633, 1681, 1681, 1681, 1681, 3415, 3415, 3415, 3415, 3418, 3418, 3418, 3418, 3476, 3476, 3476, 3476, 3493, 3493, 3493, 3493]}, "dispersion_cm-1": {"(ζ, 0, 0)": {"ζ = 0": [0, 0, 0, 76, 84, 84, 86, 92, 94, 97, 98, 107, 110, 111, 118, 123, 124, "…", 3477, 3490, 3491, 3495, 3496], "ζ = 1/4*": [38, 42, 54, 79, 81, 85, 88, 93, 97, 98, 101, 110, 111, 116, 118, "…", 3478, 3490, 3491, 3494, 3495], "ζ = 1/2": [67, 67, 72, 72, 87, 87, 87, 87, 104, 104, 106, 106, 118, 118, 119, 119, 123, 123, 129, 129, 136, 136, 137, 137, 156, 156, 158, 158, 160, 160, "…", 3422, 3422, 3475, 3475, 3478, 3478, 3490, 3490, 3493, 3493]}, "(0, ζ, 0)": {"ζ = 0": [0, 0, 0, 76, 84, 84, 86, 92, 94, 98, 101, 107, 110, 111, 111, 118, 123, "…", 3479, 3490, 3491, 3495, 3496], "ζ = 1/4*": [30, 34, 52, 78, 80, 80, 83, 90, 94, 99, 104, 110, 112, 115, 118, "…", 3479, 3490, 3491, 3495, 3495], "ζ = 1/2": [59, 59, 60, 60, 79, 79, 84, 84, 109, 109, 109, 109, 113, 113, 121, 121, 127, 127, 130, 130, 138, 138, 145, 145, 147, 147, 161, 161, 165, 165, "…", 3418, 3418, 3475, 3475, 3478, 3478, 3490, 3490, 3494, 3494]}, "(0, 0, ζ)": {"ζ = 0": [0, 0, 0, 76, 84, 84, 86, 92, 94, 97, 98, 107, 110, 111, 111, 118, 123, "…", 3477, 3490, 3495, 3496, 3504], "ζ = 1/4*": [26, 28, 50, 67, 75, 87, 87, 87, 91, 97, 98, 104, 110, 111, 118, 123, "…", 3477, 3490, 3494, 3497, 3503], "ζ = 1/2": [47, 47, 58, 58, 83, 83, 88, 88, 92, 92, 100, 100, 107, 107, 124, 124, 130, 130, 131, 131, 135, 135, 146, 146, 151, 151, 162, 162, 162, 162, 176, 176, "…", 3418, 3418, 3475, 3475, 3476, 3476, 3492, 3492, 3500, 3500]}}, "density_of_states": {"bin_width_cm-1": 200, "percent_of_modes": [25, 12, 15, 6, 6, 13, 3, 3, 6, 0, 0, 0, 0, 0, 0, 0, 0, 11]}, "mean_frequency_cm-1": 941, "mean_frequency_by_element_cm-1": {"Mn": 174, "N": 624, "H": 1807, "S": 678, "O": 490}, "debye_temperature_of_the_mean_frequency_K": 1805, "widest_gap_cm-1": 1724, "branch_groups": [{"branches": 48, "range_cm-1": [0, 271], "kinetic_energy_percent": {"O": 42, "Mn": 23, "N": 20}}, {"branches": 4, "range_cm-1": [311, 359], "kinetic_energy_percent": {"N": 70, "Mn": 14, "H": 13}}, {"branches": 16, "range_cm-1": [381, 524], "kinetic_energy_percent": {"O": 50, "H": 25, "N": 21}}, {"branches": 4, "range_cm-1": [531, 570], "kinetic_energy_percent": {"H": 66, "N": 22}}, {"branches": 8, "range_cm-1": [580, 616], "kinetic_energy_percent": {"O": 75, "S": 22}}, {"branches": 4, "range_cm-1": [624, 632], "kinetic_energy_percent": {"O": 74, "S": 21}}, {"branches": 8, "range_cm-1": [979, 989], "kinetic_energy_percent": {"O": 50, "N": 48}}, {"branches": 20, "range_cm-1": [1062, 1206], "kinetic_energy_percent": {"H": 37, "O": 33, "S": 26}}, {"branches": 4, "range_cm-1": [1324, 1336], "kinetic_energy_percent": {"H": 83, "N": 16}}, {"branches": 4, "range_cm-1": [1454, 1471], "kinetic_energy_percent": {"H": 86, "N": 14}}, {"branches": 4, "range_cm-1": [1628, 1642], "kinetic_energy_percent": {"H": 92}}, {"branches": 4, "range_cm-1": [1671, 1689], "kinetic_energy_percent": {"H": 98}}, {"branches": 8, "range_cm-1": [3413, 3426], "kinetic_energy_percent": {"H": 96}}, {"branches": 4, "range_cm-1": [3474, 3480], "kinetic_energy_percent": {"H": 91}}, {"branches": 4, "range_cm-1": [3489, 3504], "kinetic_energy_percent": {"H": 92}}], "zero_point_energy_meV_per_atom": 175.0, "vibrational_free_energy_meV_per_atom": {"50 K": 175, "100 K": 173, "200 K": 166, "298 K": 154, "600 K": 92, "1000 K": -32}, "vibrational_entropy_J_per_K_mol_atoms": {"50 K": 1.2, "100 K": 4.1, "200 K": 9.7, "298 K": 14.2, "600 K": 24.8, "1000 K": 34.6}, "isochoric_heat_capacity_J_per_K_mol_atoms": {"50 K": 2.6, "100 K": 6.0, "200 K": 10.0, "298 K": 12.7, "600 K": 17.6, "1000 K": 20.6}, "isochoric_specific_heat_at_298_K_J_per_g_K": 0.83, "mean_on_site_force_constant_N_per_m": {"Mn": 133, "N": 755, "H": 278, "S": 1211, "O": 347}, "rms_displacement_along_one_axis_at_298_K_Å": {"Mn": 0.106, "N": 0.123, "H": 0.212, "S": 0.092, "O": 0.126}, "rms_displacement_along_one_axis_at_0_K_Å": {"Mn": 0.049, "N": 0.069, "H": 0.146, "S": 0.044, "O": 0.067}, "rms_displacement_by_axis_at_298_K_Å": {"Mn": {"a": 0.109, "b": 0.099, "c": 0.111}, "N": {"a": 0.12, "b": 0.114, "c": 0.135}, "H": {"a": 0.218, "b": 0.181, "c": 0.234}, "S": {"a": 0.098, "b": 0.091, "c": 0.086}, "O": {"a": 0.133, "b": 0.122, "c": 0.124}}}, "ground_state": {"method": "r²SCAN", "program": "dft", "energy_above_hull_meV_per_atom": 117, "magnetic_order": "antiferromagnetic"}, "notes_on_the_results": {"notes": ["The zone's boundary is listed only where a wave doubles the cell. The softest mode there has 41% of its kinetic energy on O, 25% on Mn, 17% on S and 15% on N.", "The forces are those of its calculated antiferromagnetic order at 0 K.", "The remaining notes are on the crystal's structure and ground state.", "Without a U, the gap in r²SCAN of a compound with moments on an open d shell can be several times too narrow."]}, "run_times": {"this_property": ["r²SCAN single point, 171 runs (spin-polarised): from 25 s to 2.3 min (both of those: 48 atoms, 64 k-points) on 16 vCPUs, summing to 3.6 h.", "PBEsol+U single point, 2 runs (48 atoms, spin-polarised): 10 s (24 k-points) and 23 s (80 k-points) on 16 vCPUs (AMD EPYC).", "PBEsol+U relaxation (48 atoms, 24 k-points, spin-polarised, 6 steps): 20 s on 16 vCPUs (AMD EPYC).", "PBEsol+U single point with band energies, 2 runs (48 atoms, 80 k-points, spin-polarised): 28 s (bands at 20 k-points) and 46 s (bands at 72 k-points) on 16 vCPUs (AMD EPYC).", "PBEsol+U DFPT permittivity and Born charges with their ground state (48 atoms, 24 k-points, further k-points of its own for the field's response, spin-polarised): 87 s on 16 vCPUs (AMD EPYC).", "phonopy, phonon spectrum and thermal properties from given force constants (48 atoms): 15 s on 4 vCPUs (AMD EPYC).", "phonopy, phonon density of states from given force constants (48 atoms): 6 s on 4 vCPUs (AMD EPYC).", "phonopy, phonon dispersion from given force constants (48 atoms): 4 s on 4 vCPUs (AMD EPYC).", "Together these used 59 vCPU-hours."]}}